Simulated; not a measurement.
{"formula": "CsMnCl4", "space_group": "C2/m", "property": "refractive index and optical absorption", "method": {"name": "r²SCAN+U+rVV10 by independent particles, moved to HSE06's gap, without excitons, local fields, phonons or spin–orbit coupling", "program": "dft", "known_error": "We have no test on magnets, and in our tests on 54 other crystals with direct gaps over 1.2 eV, it missed the refractive index measured below the gap by 3% on average."}, "notes": ["The onsets share the error of HSE06's gap. In our tests on 44 magnetic insulators of 3d metals, HSE06 missed the measured gap, mostly an edge of absorption, by 0.7 eV on average, and was usually too wide.", "The remaining notes are on the crystal's structure and ground state.", "In our tests on five chlorides and bromides, the gap in r²SCAN with a U was up to 1.5 eV too narrow.", "r²SCAN+U+rVV10 can choose the wrong magnetic order, or give one to a crystal that really has none."], "caution": "Some of these results are doubtful; see the notes after them.", "structure": {"cell": {"a": 12.384, "b": 6.802, "c": 9.014, "beta": 110.59}, "sites": [["Cs", "4i", 0.172, 0, 0.7472], ["Mn", "4i", 0.489, 0, 0.7974], ["Cl", "4g", 0, 0.2693, 0], ["Cl", "4i", 0.3137, 0, 0.1667], ["Cl", "8j", 0.0948, 0.2641, 0.377]], "relaxed_in": "r²SCAN+U+rVV10 (U = 1.7 eV on Mn)", "starting_structure": "a calculated one from the Alexandria database"}, "values": {"refractive_index_at_long_wavelengths": 1.85, "electronic_permittivity": 3.41, "refractive_index_at_589_nm": 2.03, "refractive_index_at_589_nm_by_polarisation": {"along a": 1.74, "at 3° from b": 2.06, "perpendicular to the ab plane": 2.27}, "birefringence_at_long_wavelengths": 0.273, "birefringence_at_589_nm": 0.53, "abbe_number": null, "onset_of_direct_absorption_at_1_per_μm_eV": 2.3, "onset_above_band_gap_eV": 0.14, "onset_of_direct_absorption_at_10_per_μm_eV": 2.5, "direct_absorption_at_589_nm_per_μm": 0, "efficiency_of_an_ideal_solar_cell_0.5_μm_thick_by_direct_absorption_percent": 15.5}, "ground_state": {"method": "r²SCAN+U+rVV10", "program": "dft", "energy_above_hull_meV_per_atom": 91, "magnetic_order": "antiferromagnetic"}, "notes_on_the_results": {"notes": ["Every transition is moved up by 1.13 eV, which makes the least direct gap 2.17 eV, as in HSE06. That is also its band gap.", "The transition across r²SCAN+U+rVV10's least direct gap is forbidden or nearly so: its Kane energy 2|p|²/m is under 0.01 eV. No transition at that point up to 3.0 eV higher has a mean Kane energy of 1 eV.", "Some polarisation reaches 1 per μm at 2.23 eV, and at 2.77 eV all of them do, a spread of 0.54 eV. The first polarisation lies at 42° from b and the last at 3° from a, 54° apart.", "Up to 9 eV, the mean ε₂, smoothed by 0.1 eV, has 6 peaks, of which the lowest in energy and the most prominent are 2.4 at 2.6 eV, 1.9 at 5.5 eV, 2.0 at 6.4 eV and 1.7 at 7.7 eV.", "The mean index rises by 0.2901 from 656 to 486 nm, for an Abbe number of 3.6, which doesn't count, since the crystal absorbs at or near those wavelengths.", "Sunlight (AM1.5G) offers 11.2 mA/cm² above the band gap of 2.17 eV, of which a film 500 nm thick on a mirror, with no reflection at its front, absorbs 9.0. With only the radiative loss of a perfect absorber with that gap, a film's efficiency would be 15.5%. That is as uncertain as the absorption near the edge.", "The shift exceeds the gap that it corrects, so the strength of the absorption near the edge is uncertain. Where that absorption is strong, the index is uncertain too, even at long wavelengths. In a magnet one shift for all transitions is crude, and those within an ion's own shell, which colour many such crystals, are missing.", "The remaining notes are on the crystal's structure and ground state.", "Another structure of this formula, one built by analogy with a form of CsFeCl₄, in space group Pnma, lies 18 meV per atom below the crystal."]}, "run_times": {"this_property": ["HSE06 single point with band energies (24 atoms, 12 k-points, bands at 6 k-points, spin-polarised): 94 s on 32 vCPUs (Intel Xeon).", "r²SCAN+U+rVV10 single point with independent-particle optics (24 atoms, 64 k-points, 32-point k-mesh for the optics, 249 bands, k·p interpolation between the k-points, spin-polarised): 3.3 min on 16 vCPUs (Intel Xeon).", "r²SCAN+U+rVV10 single point with independent-particle optics (24 atoms, 64 k-points, 1 k-point for the optics, 58 empty bands, spin-polarised): 80 s on 16 vCPUs (AMD EPYC).", "Together these used 2.1 vCPU-hours."]}}